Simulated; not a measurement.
{"formula": "MnCoRhGa", "space_group": "F-43m", "property": "phonon spectrum", "method": {"name": "harmonic phonons by finite displacements in r²SCAN", "program": "The DFT code for the forces and phonopy 4.13 for the interpolation, with our own scripts for the force constants and sums", "known_error": "In our tests on crystals that r²SCAN makes magnetic metals, the highest optical frequency at Γ, without any longitudinal shift, was typically 4% from the measured one and at worst 19% (12 crystals), but it gave a stable ferromagnet (hcp Co) a large imaginary mode in two programs."}, "notes": ["The force constants are from frozen waves at 8 distinct wavevectors, on a superlattice that is at least 11 Å across.", "Its magnetic state has less symmetry than its space group, as has any distortion that comes with it, which can split modes, and where it makes two kinds of one named point, the softer is listed.", "The electrons are smeared by 0.15 eV, which weakens any anomaly that comes from the Fermi surface.", "The sums over the modes are given whether or not the crystal survives to each temperature, and leave out anharmonicity, thermal expansion, the electrons' part and the spins' part.", "The k-points can move a metal's low modes far: in our tests a denser mesh raised one by half in one metal, and made a large imaginary one real in another.", "An instability that the Fermi surface causes between the calculated wavevectors could be missed, as could a weak one to a uniform strain.", "The Debye temperature is that of a Debye spectrum with the same mean frequency, and can lie far from the usual one, which rests on the sound waves.", "The dispersion's lines are in the reciprocal axes of the conventional cell, and run from Γ up to the wave that doubles the primitive cell. A point with * is interpolated, which is least sure for the lowest branches, and can make a real mode imaginary. The moments make some equivalent directions unlike. Each line is only one of those, and its indices don't say which.", "The remaining notes are on the crystal's structure and ground state.", "r²SCAN puts the magnetic metals Cr, Fe and Co too low in energy beside many of their compounds, so one that has been made can seem unstable, most of all where that element is among its competing phases.", "r²SCAN can give a metal moments that are too large, or that the real one lacks, and can choose the wrong order."], "caution": "The crystal's structure or ground state is in some doubt; see the notes after the results.", "structure": {"cell": {"a": 5.927}, "sites": [["Mn", "4a", 0, 0, 0], ["Co", "4c", 0.25, 0.25, 0.25], ["Rh", "4d", 0.75, 0.75, 0.75], ["Ga", "4b", 0.5, 0.5, 0.5]], "relaxed_in": "r²SCAN", "starting_structure": "a calculated one from the Materials Cloud three-dimensional crystals database, as copied in the data set Massive Atomic Diversity"}, "values": {"has_imaginary_modes": false, "highest_frequency_cm-1": 275, "optical_frequencies_at_gamma_cm-1": [195, 195, 198, 211, 215, 215, 250, 250, 258], "frequencies_at_zone_boundary_cm-1": {"X": [106, 113, 165, 169, 171, 179, 189, 195, 201, 251, 269, 275], "L": [107, 109, 140, 142, 158, 183, 211, 222, 232, 242, 246, 261]}, "dispersion_cm-1": {"(ζ, 0, 0)": {"ζ = 0": [0, 0, 0, 195, 195, 198, 211, 215, 215, 250, 250, 258], "ζ = 1/4*": [50, 51, 69, 176, 177, 198, 204, 225, 228, 249, 252, 260], "ζ = 1/2": [95, 97, 127, 150, 153, 189, 195, 224, 227, 255, 256, 266], "ζ = 3/4*": [113, 116, 149, 149, 164, 179, 191, 208, 210, 255, 266, 272], "ζ = 1": [106, 113, 165, 169, 171, 179, 189, 195, 201, 251, 269, 275]}, "(ζ, ζ, 0)": {"ζ = 0": [0, 0, 0, 195, 195, 198, 211, 215, 215, 250, 250, 258], "ζ = 1/4*": [45, 71, 108, 163, 166, 199, 202, 227, 231, 249, 251, 262], "ζ = 1/2": [77, 119, 136, 145, 186, 187, 194, 212, 219, 248, 255, 267], "ζ = 3/4*": [102, 127, 152, 163, 173, 176, 181, 194, 226, 249, 260, 271], "ζ = 1": [106, 113, 165, 169, 171, 179, 189, 195, 201, 251, 269, 275]}, "(ζ, ζ, ζ)": {"ζ = 0": [0, 0, 0, 195, 195, 198, 211, 215, 215, 250, 250, 258], "ζ = 1/8*": [32, 36, 72, 174, 187, 193, 212, 220, 227, 250, 250, 259], "ζ = 1/4*": [63, 67, 130, 157, 171, 176, 216, 227, 227, 249, 250, 261], "ζ = 3/8*": [91, 94, 144, 153, 158, 181, 210, 221, 231, 247, 248, 261], "ζ = 1/2": [107, 109, 140, 142, 158, 183, 211, 222, 232, 242, 246, 261]}}, "density_of_states": {"bin_width_cm-1": 20, "percent_of_modes": [0, 0, 1, 2, 4, 9, 4, 12, 12, 12, 11, 7, 15, 10]}, "mean_frequency_cm-1": 188, "mean_frequency_by_element_cm-1": {"Mn": 218, "Co": 188, "Rh": 164, "Ga": 180}, "debye_temperature_of_the_mean_frequency_K": 360, "widest_gap_cm-1": 8, "branch_groups": [{"branches": 9, "range_cm-1": [0, 234], "kinetic_energy_percent": {"Ga": 30, "Rh": 29, "Co": 27, "Mn": 14}}, {"branches": 3, "range_cm-1": [242, 275], "kinetic_energy_percent": {"Mn": 59, "Co": 18, "Rh": 14}}], "zero_point_energy_meV_per_atom": 34.9, "vibrational_free_energy_meV_per_atom": {"50 K": 35, "100 K": 32, "200 K": 17, "298 K": -9, "600 K": -131, "1000 K": -352}, "vibrational_entropy_J_per_K_mol_atoms": {"50 K": 1.7, "100 K": 8.2, "200 K": 20.8, "298 K": 29.7, "600 K": 46.4, "1000 K": 59.0}, "isochoric_heat_capacity_J_per_K_mol_atoms": {"50 K": 4.8, "100 K": 14.2, "200 K": 21.3, "298 K": 23.2, "600 K": 24.5, "1000 K": 24.8}, "isochoric_specific_heat_at_298_K_J_per_g_K": 0.324, "mean_on_site_force_constant_N_per_m": {"Mn": 164, "Co": 130, "Rh": 183, "Ga": 143}, "rms_displacement_along_one_axis_at_298_K_Å": {"Mn": 0.068, "Co": 0.071, "Rh": 0.066, "Ga": 0.071}, "rms_displacement_along_one_axis_at_0_K_Å": {"Mn": 0.04, "Co": 0.041, "Rh": 0.034, "Ga": 0.039}}, "ground_state": {"method": "r²SCAN", "program": "dft", "energy_above_hull_meV_per_atom": 42, "magnetic_order": "antiferromagnetic"}, "notes_on_the_results": {"notes": ["The zone's boundary is listed only where a wave doubles the cell. The softest mode there has 44% of its kinetic energy on Rh, 29% on Ga, 13% on Co and 13% on Mn, and moves the atoms mostly across the wavevector.", "The forces are those of its calculated antiferromagnetic order at 0 K.", "The remaining notes are on the crystal's structure and ground state.", "In its magnetic order, a distortion strains the crystal by up to 0.5% and shifts atoms by up to 0.03 Å, which is averaged out in the structure that is given."]}, "run_times": {"this_property": ["r²SCAN single point, 57 runs (spin-polarised): from 24 s (8 atoms, 1,728 k-points) to 6.4 min (32 atoms, 432 k-points) on 16 vCPUs (AMD EPYC), summing to 3.0 h.", "phonopy, phonon spectrum and thermal properties from given force constants (4 atoms): 3 s on 4 vCPUs (AMD EPYC).", "phonopy, phonon density of states from given force constants (4 atoms): 2 s on 4 vCPUs (AMD EPYC).", "phonopy, phonon dispersion from given force constants (4 atoms): 1 s on 4 vCPUs (AMD EPYC).", "Together these used 48 vCPU-hours."]}}